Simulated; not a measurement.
{"series": "The residual resistivity of Co (hcp) with defects, about 12 for each 100 of all the crystal's sites", "what_changes": "the defect", "about": "These values are gathered from the members' own records, and the series may have further members that aren't given here. A pair of members is compared in the methods that have both. The methods disagree on it if two put it in opposite orders, each by more than any stated margin, and it's otherwise too close to tell if one is within that margin. Signs are counted likewise. A percentage is null where the mean size is within the margin. Agreement between methods doesn't show that they're right.", "quantities": [{"quantity": "the residual resistivity, in µΩ·cm", "methods_and_checks": [{"for": ["B between the sites", "C between the sites", "H between the sites", "N between the sites", "O between the sites"], "about": "The Kubo–Greenwood formula on plane-wave DFT in VASP, with our own extrapolation from an added scattering rate η to none, in three random supercells of about 200 sites, with their atoms at rest after relaxations by a learned potential and then PBEsol. That potential alone chose the place between the sites. The cells' scatter leaves a value unsure by several per cent or more, in all the methods alike, so close members' order is unsure. We didn't calculate whether a crystal would hold so much disorder. We compared about 680 of our results with about 3 defects for each 100 sites, in PBEsol, with the dilute limit by another method and program, which they needn't match exactly. In hosts with ample carriers, about 530 defects with no spin gave a median of 0.99 times that limit, with four fifths between 0.78 and 1.22 times, and all between 0.3 and 2.5. Another 70 weak scatterers, whose limit is under 5 µΩ·cm, gave 0.8 to 2.3 times, and 34 that were run with spin 0.2 to 1.9. In semimetals and other hosts with few carriers, 46 gave 0.1 to 3.3 times. That leaves out the cases that we call unresolved and ten whose guests lay in another place, and no larger amount was compared. The functionals share these errors, so their spread is no bound on them. This method narrowly passed its lab check on crystals. r²SCAN (or PBEsol, for three with moments) was off by a factor of 1.32 on average, where our limit for passing is 1.35, against the measured residual resistivities of 21 crystals with 2 to 26% of vacancies or solutes. It gave 0.6 to 1.3 times the measured value, but 3.5 times for one nitride whose perfect crystal is unstable. It put in the right order all ten pairs that differ only in amount, and whose measured values differ by over 20%. None had interstitials or exchanged atoms, and none was of NiAl, TiN, Ru, Mo, Rh or Ir."}, {"for": ["P on sites of Co", "Si on sites of Co"], "about": "The Kubo–Greenwood formula on plane-wave DFT in VASP, with our own extrapolation from an added scattering rate η to none, in three random supercells of about 200 sites, with their atoms at rest after relaxations by a learned potential and then PBEsol. The cells' scatter leaves a value unsure by several per cent or more, in all the methods alike, so close members' order is unsure. We didn't calculate whether a crystal would hold so much disorder. We compared about 680 of our results with about 3 defects for each 100 sites, in PBEsol, with the dilute limit by another method and program, which they needn't match exactly. In hosts with ample carriers, about 530 defects with no spin gave a median of 0.99 times that limit, with four fifths between 0.78 and 1.22 times, and all between 0.3 and 2.5. Another 70 weak scatterers, whose limit is under 5 µΩ·cm, gave 0.8 to 2.3 times, and 34 that were run with spin 0.2 to 1.9. In semimetals and other hosts with few carriers, 46 gave 0.1 to 3.3 times. That leaves out the cases that we call unresolved and ten whose guests lay in another place, and no larger amount was compared. The functionals share these errors, so their spread is no bound on them. This method narrowly passed its lab check on crystals. r²SCAN (or PBEsol, for three with moments) was off by a factor of 1.32 on average, where our limit for passing is 1.35, against the measured residual resistivities of 21 crystals with 2 to 26% of vacancies or solutes. It gave 0.6 to 1.3 times the measured value, but 3.5 times for one nitride whose perfect crystal is unstable. It put in the right order all ten pairs that differ only in amount, and whose measured values differ by over 20%. None had interstitials or exchanged atoms, and none was of NiAl, TiN, Ru, Mo, Rh or Ir."}], "members": [{"member": "B between the sites", "note": "Its moments began parallel, and its electrons' spins never flip. Unaligned moments or spin–orbit coupling could raise the value. r²SCAN tends to overestimate metals' moments. The methods differ by over 30%. It rests on only 2 of the three cells. In the relaxation up to 17 of a cell's atoms on sites moved by over 0.6 Å, so many of its defects may have changed their form, and the name says only how they began. A cell changed its shape by 5%, which a film's surroundings might not allow.", "PBEsol": 48.9, "r²SCAN": 60.4, "LDA": 44.4}, {"member": "C between the sites", "note": "Its moments began parallel, and its electrons' spins never flip. Unaligned moments or spin–orbit coupling could raise the value. r²SCAN tends to overestimate metals' moments. The methods differ by over 30%.", "PBEsol": 46.6, "r²SCAN": 66.7, "LDA": 41.7}, {"member": "H between the sites", "note": "In PBEsol, r²SCAN and LDA a higher range of η moves the value by over 20%. Its moments began parallel, and its electrons' spins never flip. Unaligned moments or spin–orbit coupling could raise the value. r²SCAN tends to overestimate metals' moments. The methods differ by over 30%."}, {"member": "N between the sites", "note": "Its moments began parallel, and its electrons' spins never flip. Unaligned moments or spin–orbit coupling could raise the value. r²SCAN tends to overestimate metals' moments. The methods differ by over 30%.", "PBEsol": 76.4, "r²SCAN": 98.6, "LDA": 69.0}, {"member": "O between the sites", "note": "Its moments began parallel, and its electrons' spins never flip. Unaligned moments or spin–orbit coupling could raise the value. r²SCAN tends to overestimate metals' moments.", "PBEsol": 108.0, "r²SCAN": 102.0, "LDA": 106.0}, {"member": "P on sites of Co", "note": "Its moments began parallel, and its electrons' spins never flip. Unaligned moments or spin–orbit coupling could raise the value. r²SCAN tends to overestimate metals' moments.", "PBEsol": 75.4, "r²SCAN": 93.9, "LDA": 70.9}, {"member": "Si on sites of Co", "note": "Its moments began parallel, and its electrons' spins never flip. Unaligned moments or spin–orbit coupling could raise the value. r²SCAN tends to overestimate metals' moments.", "PBEsol": 44.8, "r²SCAN": 54.6, "LDA": 46.4}]}]}